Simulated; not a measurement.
{"formula": "La2YZnO", "space_group": "P4/mmm", "property": "electric field gradients and quadrupole couplings", "method": {"name": "r²SCAN", "program": "dft", "known_error": "In our tests on 74 crystals, 83 quadrupole couplings of various elements lay typically 10% from the measured ones, and within 25% four times in five, though small ones can be far off."}, "notes": ["The gradients are for atoms at rest. Vzz is the tensor's principal value of largest size. A coupling is the size of eQVzz/h, for the isotope's tabulated quadrupole moment Q (Stone, IAEA, INDC(NDS)-0833, 2021)."], "caution": "Some of these results are doubtful; see the notes after them.", "values": {"sites": {"La": {"Vzz_1e21_V_per_m2": -8.72, "asymmetry": 0.41, "Vzz_axis": "at right angles to c (towards a neighbouring O)", "isotope": "139La", "quadrupole_coupling_size_MHz": 43.5, "highest_NQR_line_MHz": 9.15}, "Y": {"Vzz_1e21_V_per_m2": -12.0, "asymmetry": 0.0}, "Zn": {"Vzz_1e21_V_per_m2": null}, "O": {"Vzz_1e21_V_per_m2": 0.17, "asymmetry": 0.0, "isotope": "17O", "quadrupole_coupling_size_MHz": 0.104, "highest_NQR_line_MHz": 0.031}}}, "structure": {"cell": {"a": 5.06, "c": 4.676}, "sites": [["La", "2e", 0, 0.5, 0.5], ["Y", "1a", 0, 0, 0], ["Zn", "1c", 0.5, 0.5, 0], ["O", "1b", 0, 0, 0.5]], "relaxed_in": "r²SCAN", "starting_structure": "a calculated one from the Alexandria database"}, "ground_state": {"method": "r²SCAN", "program": "dft", "energy_above_hull_meV_per_atom": 106, "magnetic_order": "none"}, "notes_on_the_results": {"notes": ["In 10²¹ V/m², Vzz comes out as +0.05 (asymmetry 0.00) at Zn. That isn't given as a value, since it changes much with the k-points.", "At Y and O, a coarser mesh of k-points may change the gradient by up to a quarter, or by 0.04 × 10²¹ V/m² where it is small."]}, "run_times": {"this_property": ["r²SCAN single point with electric field gradients, 2 runs (5 atoms): 30 s (1,458 k-points) and 43 s (3,072 k-points) on 4 vCPUs (Intel Xeon)."]}}